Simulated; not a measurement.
{"formula": "Zr6AlAs2", "space_group": "P-62m", "property": "relaxed structure and formation energy", "method": {"name": "r²SCAN", "program": "dft", "known_error": "On compounds other than oxides and halides in our tests, it missed measured formation enthalpies by 0.06 eV per atom and volumes by 1.6% on average. Its competing phases and elements may have used any of our builds. Put on one zero, their energies agreed within 0.13 meV per atom in nine of ten, but about one magnetic run in fifty ended in another state."}, "notes": ["A learned potential took the relaxation's first steps, and DFT finished it. No distortion of lower symmetry was looked for, except any that an order of spins or orbitals brings, so the crystal may be unstable against one.", "The hull is built from a list of measured and predicted phases of these elements, in the same method. Most of those were relaxed by a learned potential and then loosely by DFT, which in a few left the potential's cell as it was.", "In our tests the cohesive energies of 22 transition metals missed by 0.4 eV per atom on average, and a compound carries its elements' errors in proportion.", "The states at the Fermi level are averaged over about 0.1 eV.", "A label such as Zr1 counts that element's sites, in the structure's order.", "The formation energy is relative to ω-Zr (lower in r²SCAN than its usual form), fcc Al and black As (not its usual form).", "Our list of phases has no other structure of this formula, so none was compared."], "structure": {"cell": {"a": 7.368, "c": 3.901}, "sites": [["Zr", "3f", 0.4105, 0, 0], ["Zr", "3g", 0.7464, 0, 0.5], ["Al", "1a", 0, 0, 0], ["As", "2d", "1/3", "2/3", 0.5]], "relaxed_in": "r²SCAN", "before_relaxation": {"source": "a calculated one from the Alexandria database", "space_group": "P-62m", "cell": {"a": 7.398, "c": 3.895}, "sites": [["Zr", "3f", 0.4107, 0, 0], ["Zr", "3g", 0.7457, 0, 0.5], ["Al", "1a", 0, 0, 0], ["As", "2d", "1/3", "2/3", 0.5]]}}, "values": {"formation_energy_eV_per_atom": -0.826, "energy_above_hull_meV_per_atom": 31, "cohesive_energy_eV_per_atom": 5.66, "band_gap_eV": 0.0, "states_at_fermi_level_per_eV_per_atom": 0.26, "unenhanced_sommerfeld_coefficient_mJ_per_K2_per_mol_of_atoms": 0.61, "density_g_per_cm3": 6.56, "volume_Å3_per_atom": 20.38, "magnetic_order": "none", "dimensions_of_bonding": 3, "is_polar": false, "nearest_neighbours_Å": {"Zr–Al": 2.7, "Zr–As": 2.8}, "neighbours": {"Zr1": "4 As at 2.96 Å, 1 Al at 3.02 Å and 6 Zr (2 at 3.15 and 4 at 3.29 Å)", "Zr2": "2 Al at 2.70 Å, 2 As at 2.80 Å and 8 Zr (2 at 3.15, 2 at 3.24 and 4 at 3.29 Å)", "Al": "9 Zr (6 at 2.70 and 3 at 3.02 Å) [tricapped trigonal prism]", "As": "9 Zr (3 at 2.80 and 6 at 2.96 Å)"}, "shortest_distances_of_other_pairs_Å": {"Al–Al": 3.9}, "lowest_mixture_of_other_formulas": [{"formula": "Zr4AlAs", "space_group": "I422", "share_of_atoms": 0.667, "formation_energy_eV_per_atom": -0.761, "structure_is_from": "our own calculations"}, {"formula": "Zr7As4", "space_group": "C2/m", "share_of_atoms": 0.244, "formation_energy_eV_per_atom": -1.126, "structure_is_from": "the Materials Project"}, {"formula": "Zr3As", "space_group": "P4_2/n", "share_of_atoms": 0.089, "formation_energy_eV_per_atom": -0.834, "structure_is_from": "the Materials Project"}], "energy_above_that_mixture_meV_per_atom": 31}, "notes_on_the_results": {"notes": ["Through its 4 As, Zr1 shares edges with 8 Zr, and corners with 16 Zr (Zr–As–Zr 70 to 139°). Through its 2 As, Zr2 shares edges with 2 Zr, and corners with 12 Zr (Zr–As–Zr 70 to 139°). That count leaves out Al.", "The relaxed crystal is itself among the listed phases, one from Alexandria.", "No lower state came from starting with parallel spins."]}, "run_times": {"relaxation_and_ground_state": ["The learned potential PET-MAD, first guess at the structure, which DFT may not use (9 atoms): 15 s on 4 vCPUs (AMD EPYC).", "r²SCAN single point, 3 runs (9 atoms): from 9 s (54 k-points, spin-polarised) to 27 s (225 k-points, spin-polarised, light settings) on 4 vCPUs, summing to 57 s.", "r²SCAN single point, 2 runs (9 atoms): 7 s (225 k-points, spin-polarised, light settings) and 10 s (637 k-points) on 16 vCPUs.", "r²SCAN relaxation (9 atoms, 250 k-points, 5 steps): 18 s on 4 vCPUs (AMD EPYC 9R45).", "r²SCAN single point with band energies (9 atoms, 270 k-points, bands at 128 k-points): 24 s on 4 vCPUs (Intel Xeon 6975P-C).", "Together these used 12 vCPU-minutes."]}}